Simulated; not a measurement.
{"formula": "LuAu", "space_group": "Pm-3m", "property": "Bader charges", "method": {"name": "r²SCAN, with Bader's analysis of the density", "program": "our DFT code", "known_error": "In our tests on over 100 crystals, our DFT code's and VASP's mean charges of an element differed by 0.01 e in the median, and by about 0.3 e at most, in perchlorates, where our DFT code's match a calculation with all the electrons."}, "notes": ["A Bader charge is not an oxidation state: in a salt it's usually smaller, and in an alloy it also counts how the atoms share the space.", "Our own script averages the atoms' charges, and gives any maximum of the density on a bond between two like atoms of a non-metal or metalloid to those atoms.", "Electrons between the atoms, as in an electride, count as an atom's unless the density has a maximum there.", "The values leave out spin–orbit coupling.", "The remaining notes are on the crystal's structure and ground state.", "A real form can lie above another if it is made at high pressure or temperature. DFT can also misrank two forms, as r²SCAN puts rutile above anatase, and hcp Co above bcc."], "values": {"mean_charges_e": {"Lu": 1.69, "Au": -1.69}, "mean_basin_volumes_Å3": {"Lu": 14.8, "Au": 28.2}}, "structure": {"cell": {"a": 3.504}, "sites": [["Lu", "1a", 0, 0, 0], ["Au", "1b", 0.5, 0.5, 0.5]], "relaxed_in": "r²SCAN", "starting_structure": "a measured one from the Crystallography Open Database"}, "ground_state": {"method": "r²SCAN", "program": "our DFT code", "energy_above_hull_meV_per_atom": 17, "magnetic_order": "none"}, "notes_on_the_results": {"notes": ["The remaining notes are on the crystal's structure and ground state.", "The crystal lies 17 meV per atom above another structure of this formula, one built by analogy with a form of TmAu, in space group Cmcm."]}, "run_times": {"this_property": ["Our DFT code, r²SCAN single point with Bader charges (2 atoms, 5,324 k-points): 9 s on 4 vCPUs (AMD EPYC)."]}}